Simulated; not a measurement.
{"material": "amorphous Al₅₇Si₃₆Ca₇ oxide", "nominal_atomic_percent": {"Al": 21.55, "Ca": 2.65, "O": 62.19, "Si": 13.61}, "how_its_cells_were_made": "The learned potential PET-MAD-S 1.6 cooled 6 melts of about 102 atoms (starting temperature 3700 to 4100 K) at 82 to 91 K/ps, with its pressure corrected to DFT's, to 45% of their starting temperature, and then to 300 K in a few ps. VASP, in r²SCAN+rVV10 without spin, then relaxed each glass's atoms and volume at 0 K. Springs kept the hot anions from pairing. So fast a quench leaves more disorder than a real glass has, and the composition may really crystallise or unmix.", "cell": "Number 1 of 6. One cell's values scatter about the glass's.", "atoms_in_the_cell": {"Al": 22, "Ca": 3, "O": 64, "Si": 14}, "structure": {"method": "A learned potential's quench, last relaxed in r²SCAN+rVV10 by our DFT code.", "cubic_cell_side_angstrom": 11.193, "positions_angstrom": {"Al": [[9.33, 1.82, 3.87], [5.28, 9.48, 2.61], [1.99, 9.23, 3.01], [5.53, 1.61, 7.22], [6.02, 6.17, 1.84], [6.32, 3.83, 4.06], [8.4, 5.84, 3.94], [6.84, 0.62, 3.91], [8.01, 5.35, 10.69], [8.22, 5.04, 7.87], [3.13, 0.65, 2.45], [10.64, 1.23, 8.76], [6.09, 6.11, 6.11], [6.63, 8.89, 10.56], [9.45, 9.33, 10.11], [0.52, 0.91, 2.43], [1.48, 7.83, 10.83], [0.07, 7.83, 2.49], [7.74, 8.05, 7.97], [4.13, 10.66, 11.08], [10.4, 4.96, 1.74], [7.88, 3.48, 2.01]], "Ca": [[4.1, 7.68, 9.08], [7.45, 2.18, 9.73], [8.49, 9.27, 4.24]], "O": [[7.59, 6.55, 7.04], [5.18, 7.58, 2.68], [0.38, 6.06, 2.61], [5.0, 7.19, 5.3], [7.81, 3.79, 0.25], [9.59, 6.72, 4.92], [8.56, 0.22, 3.95], [5.52, 0.62, 10.94], [6.92, 4.95, 9.22], [8.24, 3.28, 7.78], [7.07, 6.63, 0.45], [2.01, 1.88, 1.74], [8.06, 0.52, 0.3], [7.86, 10.01, 9.49], [11.03, 6.67, 7.36], [9.42, 8.13, 8.73], [9.15, 4.61, 2.92], [6.48, 7.83, 9.12], [6.48, 4.58, 2.48], [6.26, 1.0, 2.25], [5.57, 2.89, 8.45], [0.22, 3.75, 1.11], [2.76, 6.64, 10.7], [9.69, 4.74, 6.55], [0.76, 5.45, 5.14], [1.41, 8.35, 1.39], [9.63, 8.21, 2.2], [6.31, 10.05, 3.88], [1.71, 10.9, 2.88], [9.26, 5.64, 9.21], [9.87, 1.75, 10.31], [6.62, 0.52, 8.0], [7.81, 9.49, 6.93], [5.17, 5.31, 7.32], [4.85, 9.21, 10.44], [7.66, 6.97, 2.75], [4.59, 5.65, 1.07], [4.76, 3.55, 4.7], [2.46, 11.05, 10.81], [9.14, 2.23, 1.84], [8.43, 8.5, 0.07], [11.08, 9.74, 10.45], [4.31, 4.95, 9.71], [6.49, 9.74, 1.14], [11.04, 1.85, 3.63], [7.52, 2.63, 3.64], [0.72, 8.5, 3.91], [9.26, 2.34, 5.53], [0.16, 6.95, 10.11], [9.41, 6.04, 0.71], [2.02, 4.16, 3.03], [3.81, 1.23, 3.87], [9.28, 0.35, 8.02], [10.83, 2.64, 7.76], [10.68, 0.3, 1.2], [2.06, 8.92, 9.52], [3.91, 1.77, 6.59], [2.87, 6.46, 3.82], [3.59, 8.98, 3.75], [0.86, 0.24, 8.77], [5.99, 1.36, 5.39], [2.69, 4.04, 0.39], [4.07, 10.54, 1.7], [7.07, 5.19, 4.94]], "Si": [[1.55, 5.53, 3.71], [9.53, 1.24, 0.62], [10.4, 6.8, 8.87], [10.62, 5.96, 5.94], [1.74, 3.48, 1.56], [4.14, 7.46, 3.98], [6.58, 0.21, 0.92], [7.9, 10.75, 7.98], [8.52, 7.36, 1.29], [4.42, 2.01, 5.08], [5.43, 4.48, 8.67], [9.6, 3.05, 6.85], [3.57, 5.31, 11.13], [1.32, 10.37, 9.85]]}}, "density": {"method": "The volume that VASP's r²SCAN+rVV10 gave after the learned potential's quench.", "known_error": "It was 4% from the measured density (root mean square) in 45 oxide glasses and dense films.", "g_per_cm3": 2.52}, "thermal_conductivity": {"method": "Calculated by the harmonic theory of Allen and Feldman, in r²SCAN+rVV10 without spin, by our plane-wave PAW DFT code. That relaxed the cell's atoms again at its volume, to 0.003 eV/Å, and found its force constants by perturbation theory, at 500 eV and Γ. They were interpolated to 4×4×4 wavevectors, with the long-ranged forces of the Born charges. A mode's diffusivity sums its couplings to the others by the heat flux, and we gave that sum's delta function a Gaussian's standard deviation of 1.5 meV, which is four spacings of the lower half of the modes. The modes have Bose–Einstein statistics, and the structure is frozen at every temperature. Anharmonicity, the long free paths of sound waves, any electrons' heat and a film's interfaces are left out.", "known_error": "It usually reads low, and it failed its check on films. For about 55 bulk oxide glasses at room temperature, it gave a median 0.8 of the measured value, and 0.65 to 1.1 for eight in ten. About a quarter of those were measured as diffusivities, which we multiplied by our own heat capacities. For 19 oxide and nitride films the median was 0.8 too, but that range was 0.5 to 1.6, and it predicted the changes between one laboratory's films no better than assuming none. In–Zn and In–Ga–Zn oxides read 0.45 to 0.75, and no oxide of Hf or Zr could be checked. Other temperatures are nearly unchecked, and the cold values can be much lower still, as Si₃N₄'s was at 100 K.", "at_300_k_w_per_m_k": 0.924, "along_x_y_and_z_at_300_k_w_per_m_k": [0.998, 0.876, 0.896], "by_temperature_w_per_m_k": {"100 K": 0.434, "150 K": 0.62, "200 K": 0.754, "250 K": 0.851, "300 K": 0.924, "400 K": 1.02, "500 K": 1.08, "600 K": 1.11}}, "dielectric_response": {"method": "Perturbation theory in r²SCAN+rVV10 by our DFT code, on a shifted 2×2×2 mesh, with the ions' part from the harmonic modes at Γ. One soft mode can dominate that part in a cell.", "known_error": "These weren't themselves checked against measurements. In 356 oxide cells both constants were a median 2% above those of a method in VASP, whose static constant erred by about 25% against measured oxides. That one was 1.6 to 1.8 times too high for five of nine films with much La or Zr, and only 0.4 to 0.6 of the four highest measured constants, those of Nb₂O₅, SrTa₂O₆, LaLuO₃ and a bismuth borate.", "electronic_dielectric_constant": 2.39, "static_dielectric_constant": 6.3, "mean_born_charges_e": {"Al": 2.63, "Ca": 2.33, "O": -1.69, "Si": 3.1}}, "run_times": ["r²SCAN+rVV10 relaxation, perturbation theory with a field and Allen–Feldman sums in our DFT code (103 atoms): 427 s on 16 vCPUs (Intel Xeon)."]}